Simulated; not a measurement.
{"formula": "ZnGa", "space_group": "Cmcm", "property": "Bader charges", "method": {"name": "r²SCAN, with Bader's analysis of the density", "program": "our DFT code", "known_error": "In our tests on over 100 crystals, our DFT code's and VASP's mean charges of an element differed by 0.01 e in the median, and by about 0.3 e at most, in perchlorates, where our DFT code's match a calculation with all the electrons."}, "notes": ["A Bader charge is not an oxidation state: in a salt it's usually smaller, and in an alloy it also counts how the atoms share the space.", "Our own script averages the atoms' charges, and gives any maximum of the density on a bond between two like atoms of a non-metal or metalloid to those atoms.", "Electrons between the atoms, as in an electride, count as an atom's unless the density has a maximum there."], "caution": "The crystal's structure or ground state is in some doubt; see the notes after the results.", "structure": {"cell": {"a": 2.676, "b": 15.657, "c": 3.054}, "sites": [["Zn", "4c", 0, 0.1931, 0.25], ["Ga", "4c", 0, 0.4278, 0.25]], "relaxed_in": "r²SCAN", "starting_structure": "a calculated one from the Alexandria database"}, "values": {"mean_charges_e": {"Zn": 0.02, "Ga": -0.02}, "mean_basin_volumes_Å3": {"Zn": 14.6, "Ga": 17.4}}, "ground_state": {"method": "r²SCAN", "program": "our DFT code", "energy_above_hull_meV_per_atom": 50, "magnetic_order": "none"}, "notes_on_the_results": {"notes": ["The remaining notes are on the crystal's structure and ground state.", "Learned potentials relaxed some other structures of this formula and put them higher, and DFT didn't calculate them, so one may still be lower."]}, "run_times": {"this_property": ["Our DFT code, r²SCAN single point with Bader charges (4 atoms, 3,250 k-points): 26 s on 4 vCPUs (AMD EPYC)."]}}